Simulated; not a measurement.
{"formula": "GdAuAl4Ge2", "space_group": "R-3m", "property": "electric field gradients and quadrupole couplings", "method": {"name": "r²SCAN", "program": "dft", "known_error": "These runs use the DFT code's usual PAW data, as the ground state did."}, "notes": ["The gradients are for atoms at rest. Vzz is the tensor's principal value of largest size. A coupling is the size of eQVzz/h, for the isotope's tabulated quadrupole moment Q (Stone, IAEA, INDC(NDS)-0833, 2021). A site's number counts its element's sites in the structure's order.", "Spin–orbit coupling is left out, which can move the gradients at and beside Gd and Au. In our tests it moved some heavy elements' by next to nothing, and Bi's in Bi₂Se₃ by over half.", "The gradient at Gd is less sure than the known error says: in our tests on three metals, Gd's was 0.4 to 1.6 times the measured one.", "The gradients are those of the magnetic state, whose order, uneven filling of the orbitals or slight distortion can give a site a gradient or an asymmetry that the structure's symmetry forbids. Where it makes a site's atoms differ, the largest is given. An NQR line leaves out the hyperfine field of that order, which would split it.", "The remaining notes are on the crystal's structure and ground state.", "r²SCAN can choose the wrong magnetic order in a metal."], "caution": "Some of these results are doubtful; see the notes after them.", "structure": {"cell": {"a": 4.212, "c": 31.13}, "sites": [["Gd", "3a", 0, 0, 0], ["Au", "3b", 0, 0, 0.5], ["Al", "6c", 0, 0, 0.1923], ["Al", "6c", 0, 0, 0.4172], ["Ge", "6c", 0, 0, 0.2769]], "relaxed_in": "r²SCAN", "starting_structure": "a calculated one from the Open Quantum Materials Database"}, "values": {"sites": {"Gd": {"Vzz_1e21_V_per_m2": 1.38, "asymmetry": 0.0, "isotope": "155Gd", "quadrupole_coupling_size_MHz": 42.5, "highest_NQR_line_MHz": 21.2}, "Au": {"Vzz_1e21_V_per_m2": 7.05, "asymmetry": 0.0, "Vzz_axis": "along c (towards a neighbouring Al)", "isotope": "197Au", "quadrupole_coupling_size_MHz": 93.3, "highest_NQR_line_MHz": 46.6}, "Al1": {"Vzz_1e21_V_per_m2": 1.8, "asymmetry": 0.0, "isotope": "27Al", "quadrupole_coupling_size_MHz": 6.38, "highest_NQR_line_MHz": 1.91}, "Al2": {"Vzz_1e21_V_per_m2": -1.6, "asymmetry": 0.0, "isotope": "27Al", "quadrupole_coupling_size_MHz": 5.68, "highest_NQR_line_MHz": 1.7}, "Ge": {"Vzz_1e21_V_per_m2": -3.23, "asymmetry": 0.0, "isotope": "73Ge", "quadrupole_coupling_size_MHz": 15.3, "highest_NQR_line_MHz": 2.55}}}, "ground_state": {"method": "r²SCAN", "program": "dft", "energy_above_hull_meV_per_atom": 0, "magnetic_order": "ferromagnetic", "kind_of_order_is_decided_in_this_method": false}, "notes_on_the_results": {"notes": ["At Au, a coarser mesh of k-points changes the gradient by 7%.", "By Löwdin's projections in the DFT code, Au's d orbitals hold 9.46 electrons, and dxy + dx²−y² − (dxz + dyz)/2 − dz² is +0.02, with z along the axis of Vzz. These counts move charge from anions to cations, so they compare only between sites with like neighbours, and to about 0.03 electron. A positive imbalance makes Vzz more positive, but uneven p orbitals, which aren't counted, often outweigh it.", "The gradient at Au is less sure than the known error says. Those of linear gold(I) were 11 to 38% too small, and those of square-planar gold(III) up to 1.9 mm/s off, most of all where the measured one is near zero.", "At Gd, Al1, Al2 and Ge, a coarser mesh of k-points may change the gradient by up to a quarter, or by 0.04 × 10²¹ V/m² where it is small.", "The remaining notes are on the crystal's structure and ground state.", "The magnetic order is undecided, since the lowest states are too close to rank with confidence."]}, "run_times": {"this_property": ["r²SCAN single point with electric field gradients (8 atoms, 2,646 k-points, spin-polarised): 87 s on 16 vCPUs (Intel Xeon).", "r²SCAN single point with electric field gradients on a coarser k-mesh as a check (8 atoms, 1,250 k-points, spin-polarised): 69 s on 4 vCPUs (Intel Xeon).", "r²SCAN single point (8 atoms, 722 k-points, spin-polarised): 29 s on 16 vCPUs (AMD EPYC).", "Together these used 36 vCPU-minutes."]}}